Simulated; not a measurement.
{"formula": "KBrO3", "space_group": "R3m", "property": "orbital make-up of the electronic states", "method": {"name": "r²SCAN, with Löwdin's projections of the states", "program": "our DFT code", "known_error": "In our tests on 61 crystals, our DFT code and VASP agreed within 0.05 eV on a centre and 1 point on a share nine times in ten, but another choice of orbitals often changes a share by 10 to 60% of itself, and typically moves a centre by 0.1 eV, or by 0.3 for an early metal's d and 0.7 for a metal's p."}, "notes": ["Our DFT code projects the states on free atoms' orbitals, made orthogonal by Löwdin's method, and our own script averages over energy, so counts and shares are approximate.", "A shell's centre is the mean energy of the middle 80% of its filled states, over all its element's atoms, and its marks are the means around their 10% and 90% points. Its count includes its share of the bonds, so a formally empty shell has one too.", "What a shell has below the lowest energy that is counted, as in the 2s bands of N, O and F, is left out, so its count can be short.", "Energies are from the valence-band top, and states are counted down to −12 eV, or −17 for K 3p. A shell may have gaps between its marks, so its centre is a mean and needn't be a level. Weight in a distant band can pull a mark far out, and the centre too.", "The shares of the highest filled and the lowest empty state are means over any states that are degenerate with them. Those within 0.3 eV can differ, since a flatter band nearby can outweigh that state.", "The rest of the states lies in shells that aren't named, such as most elements' outer s, or in no orbital, as between the atoms. Most metals' empty p shells aren't projected on, so their neighbours' counts and shares take in part of that weight.", "These states are calculated without spin–orbit coupling, which would split Br 4p.", "The remaining notes are on the crystal's structure and ground state.", "The gap in r²SCAN is typically 20 to 30% too narrow, by our tests."], "values": {"filled_shells": {"K 3p": {"electrons_per_atom": 6.0, "centre_eV": -11.29, "lower_mark_eV": -11.4, "upper_mark_eV": -11.2}, "Br 4p": {"electrons_per_atom": 2.4, "centre_eV": -5.87, "lower_mark_eV": -6.7, "upper_mark_eV": -3.2}, "O 2p": {"electrons_per_atom": 4.8, "centre_eV": -2.09, "lower_mark_eV": -6.1, "upper_mark_eV": -0.6}}, "shares_within_0.3_eV_of_the_valence_band_top_percent": {"O 2p": 78, "Br 4p": 11, "the rest": 12}, "shares_within_0.3_eV_of_the_conduction_band_bottom_percent": {"Br 4p": 50, "O 2p": 35, "the rest": 15}, "shares_of_the_highest_filled_state_percent": {"O 2p": 71, "Br 4p": 16, "the rest": 14}, "shares_of_the_lowest_empty_state_percent": {"Br 4p": 51, "O 2p": 35, "the rest": 15}}, "structure": {"cell": {"a": 5.955, "c": 8.268}, "sites": [["K", "3a", 0, 0, 0], ["Br", "3a", 0, 0, 0.4918], ["O", "9b", 0.1468, 0.8532, 0.4081]], "relaxed_in": "r²SCAN", "starting_structure": "a measured one from the Crystallography Open Database"}, "ground_state": {"method": "r²SCAN", "program": "our DFT code", "energy_above_hull_meV_per_atom": 145, "magnetic_order": "none"}, "notes_on_the_results": {"notes": ["The highest energy at which K 3p holds most of the states is −11.12 eV, and the next band begins 4.30 eV above that."]}, "run_times": {"this_property": ["Our DFT code, r²SCAN single point with density of states (5 atoms, 6×6×6 k-mesh, 13×13×13 k-mesh for the density of states): 17 s on 4 vCPUs (AMD EPYC)."]}}